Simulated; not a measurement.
{"formula": "Lu4N2S3", "space_group": "C2/m", "property": "electric field gradients and quadrupole couplings", "method": {"name": "r²SCAN", "program": "dft", "known_error": "In our tests on 74 crystals, 83 quadrupole couplings of various elements lay typically 10% from the measured ones, and within 25% four times in five, though small ones can be far off."}, "notes": ["The gradients are for atoms at rest. Vzz is the tensor's principal value of largest size. A coupling is the size of eQVzz/h, for the isotope's tabulated quadrupole moment Q (Stone, IAEA, INDC(NDS)-0833, 2021). A site's number counts its element's sites in the structure's order.", "Spin–orbit coupling is left out, which can move the gradients at and beside Lu. In our tests it moved some heavy elements' by next to nothing, and Bi's in Bi₂Se₃ by over half.", "The remaining notes are on the crystal's structure and ground state.", "The gap in r²SCAN is typically 20 to 30% too narrow, by our tests."], "caution": "Some of these results are doubtful; see the notes after them.", "structure": {"cell": {"a": 12.566, "b": 3.72, "c": 9.575, "beta": 127.72}, "sites": [["Lu", "4i", 0.237, 0, 0.3508], ["Lu", "4i", 0.4365, 0, 0.1471], ["N", "4i", 0.3586, 0, 0.6368], ["S", "2a", 0, 0, 0], ["S", "4i", 0.1753, 0, 0.784]], "relaxed_in": "r²SCAN", "starting_structure": "a guess, made by putting other elements into another crystal's structure, and relaxing or resizing it with learned potentials"}, "values": {"sites": {"Lu1": {"Vzz_1e21_V_per_m2": 21.2, "asymmetry": 0.21, "isotope": "175Lu", "quadrupole_coupling_size_MHz": 1787, "highest_NQR_line_MHz": 381}, "Lu2": {"Vzz_1e21_V_per_m2": -23.3, "asymmetry": 0.11, "isotope": "175Lu", "quadrupole_coupling_size_MHz": 1964, "highest_NQR_line_MHz": 420}, "N": {"Vzz_1e21_V_per_m2": -2.02, "asymmetry": 0.04, "Vzz_axis": "at 19° to its shortest bond (to Lu)", "isotope": "14N", "quadrupole_coupling_size_MHz": 0.999, "highest_NQR_line_MHz": 0.759}, "S1": {"Vzz_1e21_V_per_m2": -2.6, "asymmetry": 0.94, "isotope": "33S", "quadrupole_coupling_size_MHz": 4.37, "highest_NQR_line_MHz": 2.48}, "S2": {"Vzz_1e21_V_per_m2": -0.91, "asymmetry": 0.82, "isotope": "33S", "quadrupole_coupling_size_MHz": 1.53, "highest_NQR_line_MHz": 0.844}}}, "ground_state": {"method": "r²SCAN", "program": "dft", "energy_above_hull_meV_per_atom": 15, "magnetic_order": "none"}, "notes_on_the_results": {"notes": ["By Löwdin's projections, N's p orbital along the axis of Vzz holds 1.44 electrons, and the two across it 1.40 each on average. These counts move charge from anions to cations, so they compare only between sites with like neighbours, and to about 0.03 electron. In our tests an imbalance of under 0.2 electron followed the gradient poorly.", "Where the asymmetry is near 1, Vzz's sign and axis say little.", "The remaining notes are on the crystal's structure and ground state.", "Learned potentials relaxed some other structures of this formula and put them higher, and DFT didn't calculate them, so one may still be lower."]}, "run_times": {"this_property": ["r²SCAN single point with electric field gradients (9 atoms, 225 k-points): 25 s on 4 vCPUs (Intel Xeon).", "r²SCAN single point (9 atoms, 225 k-points): 33 s on 4 vCPUs (Intel Xeon).", "Together these used 3.9 vCPU-minutes."]}}